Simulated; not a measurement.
{"formula": "V2WBr12", "space_group": "C2/m", "property": "effective masses", "method": {"name": "r²SCAN+U+rVV10 without spin–orbit coupling or phonons, as the bare bands' conductivity masses, averaged over each edge's carriers at 300 K", "program": "The DFT code and BoltzTraP2 26.3.1", "known_error": "We have no test on magnets, whose masses depend strongly on the functional and the U."}, "notes": ["The layers lie in the ab plane.", "A carrier's mass is the harmonic mean over directions.", "The distance to the next band is the least at one k-point, among the states within 0.1 eV of the edge.", "A density-of-states mass is that of one band with both spins which would hold as many carriers.", "Spin–orbit coupling on its heavy atoms can change the masses markedly.", "The moments are held in their order, which a real crystal may have lost at 300 K. Another order, even of nearly the same energy, can halve or double a heavy mass.", "These masses can depend strongly on the U, and with the same U two codes differed by a quarter in one of our tests. Real carriers in such a crystal may hop as small polarons, which are left out.", "Coordinates of k are in the reciprocal axes of the conventional cell.", "The remaining notes are on the crystal's structure and ground state.", "In our tests on five chlorides and bromides, the gap in r²SCAN with a U was up to 1.5 eV too narrow.", "r²SCAN+U+rVV10 can choose the wrong magnetic order, or give one to a crystal that really has none.", "With a U, an order of the d orbitals can distort a crystal far more than it really does."], "caution": "Some of these results are doubtful; see the notes after them.", "values": {"electron_mass_mₑ": 1.6, "electron_masses_by_direction_mₑ": {"along b": 1.0, "along a": 1.1, "along c": 31}, "electron_mass_within_layers_mₑ": 1.1, "electron_density_of_states_mass_mₑ": 3.0, "effective_density_of_conduction_states_at_300_K_per_cm3": 1.3e+20, "conduction_bottom_at": "zone-boundary point k = (0.5, 0.5, 0)", "distance_to_the_next_conduction_band_of_its_spin_eV": 0.04, "distance_to_the_conduction_bottom_of_the_other_spin_eV": 0.05, "hole_mass_mₑ": 2.0, "hole_masses_by_direction_mₑ": {"at 30° from [10−1]": 1.2, "along b": 2.9, "at 4° from [101]": 3.0}, "hole_mass_within_layers_mₑ": 1.9, "hole_density_of_states_mass_mₑ": 1.2, "effective_density_of_valence_states_at_300_K_per_cm3": 3.2e+19, "valence_top_at": "zone-boundary point k = (0, 1, 0)", "distance_to_the_next_valence_band_of_its_spin_eV": 0.26, "distance_to_the_valence_top_of_the_other_spin_eV": 0.35}, "structure": {"cell": {"a": 6.467, "b": 11.039, "c": 11.973, "beta": 90.52}, "sites": [["V", "4g", 0, 0.3295, 0], ["W", "2c", 0, 0, 0.5], ["Br", "4i", 0.3099, 0, 0.3822], ["Br", "4i", 0.354, 0, 0.878], ["Br", "8j", 0.1567, 0.1575, 0.6188], ["Br", "8j", 0.1736, 0.1774, 0.1225]], "relaxed_in": "r²SCAN+U+rVV10 (U = 1 eV on V and 3 eV on W)", "starting_structure": "a calculated one, made by putting other elements into a structure from the Materials Project or the Crystallography Open Database and relaxing it with the learned potential PET-OMat"}, "ground_state": {"method": "r²SCAN+U+rVV10", "program": "dft", "energy_above_hull_meV_per_atom": 1, "magnetic_order": "ferromagnetic", "kind_of_order_is_decided_in_this_method": false}, "notes_on_the_results": {"notes": ["The conduction band comes within 0.02 eV of its bottom at the zone-boundary point k = (0, 1, 0) too.", "The gap of these bands, 0.91 eV, is well under HSE06's, 1.62, but HSE06 can overstate the gaps of such compounds, so either may be the nearer.", "The remaining notes are on the crystal's structure and ground state.", "The crystal's relaxation began in space group P-31m with 15 atoms in the primitive cell, and didn't keep that symmetry.", "The magnetic order is undecided, since the lowest states are too close to rank with confidence.", "The gap depends on the order: in r²SCAN+U+rVV10 and on the same k-points, another state, with opposed spins and no net moment, has a gap that is 0.23 eV wider."]}, "run_times": {"this_property": ["r²SCAN+U+rVV10 single point with band energies, 5 runs (15 atoms, 96 k-points, spin-polarised): from 14 s (bands at 39 k-points) to 58 s (bands at 261 k-points) on 16 vCPUs, summing to 3.7 min.", "BoltzTraP2, band interpolation and Boltzmann transport (15 atoms, 17 bands, 529 irreducible k-points): 11 s on 4 vCPUs (AMD EPYC).", "Together these used 60 vCPU-minutes."]}}